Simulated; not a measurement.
{"material": "amorphous SiO₂/largely crystalline HfO₂ with an oxide layer of 75% Ce and 25% Dy", "family": "dipole layers between amorphous silica and largely crystalline hafnia", "design": {"dopant": "Ce", "codopant": "Dy", "share": 25}, "added_cations_1e14_per_cm2": {"Ce": 5.44, "Dy": 1.81}, "method": "Learned potentials made this structure. NEP89 quenched the two films, and PET-MAD relaxed them, and then, with every mass set to 25 u, melted the middle of the stack at 5000 K, held it at 3200 K for 4.5 ps, cooled it to 1400 K in 9 ps and then to 100 K, and relaxed it. r²SCAN in our DFT code at 500 eV (PAW, Γ point, dipole correction) then relaxed it for up to 12 steps, towards 0.12 eV/Å. Atoms tagged 0 stayed where the potentials put them, and those tagged 2 moved as one body. The undoped stacks' and crystalline oxides' values were calculated beforehand in our DFT code, with the same PAW files. A threshold shift is the vacuum step of a blank, which is the same stack with a layer of HfO₂, less this stack's. The learned potential is poor for open 4f shells, so it melted Y in place of Dy, and only the DFT relaxation tells the two apart. There Dy is trivalent, with its 4f electrons held in the core, so their levels are left out of the gap.", "check_against_measurements": "This method missed its check: for six elements, differences between mean shifts were 0.32 V off, where 0.25 was allowed and predicting no change gives 0.44. That supports a large change's direction, and not its size. The other quantities are unchecked. No measured shift was compared for Ce. Measured with Dy alone, in other stacks: about −0.25 V from a 1 nm cap, of which an unknown share reached the interface (Van Elshocht et al., Journal of Vacuum Science and Technology B 27, 209, 2009).", "limits": "There is no silicon channel, gate metal or fixed charge, and the layer was put at the interface by hand. The potentials have no explicit long-range electrostatics. PET-MAD's energies favour large dipoles more than r²SCAN's do, so it probably exaggerates differences between layers. The slab's free faces can set its gap. The melt's height is fixed by an assumed volume for each oxide, which the added thickness mostly repeats.", "note": "This is one small glass. Its step scatters from glass to glass by 0.6 to 1.2 V, depending on the layer, so only the mean of many is a prediction. A state's shares are as our DFT code divides it among the atoms, and another division would give other shares.", "caution": "Some of these results are doubtful; see the notes after them.", "zero_of_the_shifts": "The blank only adds HfO₂ to HfO₂, which should shift nothing, yet its vacuum step lies 0.26 ± 0.05 V from that of the stack with no layer, for an unknown cause. So the zero of these shifts is unsure by about that much, and those from the blank were mostly more negative than the measured ones.", "threshold_shift_of_all_cells_V": {"mean": -0.391, "standard_error": 0.057, "cells": 126, "mean_from_the_stack_with_no_layer": -0.13}, "r2SCAN": {"vacuum_step_hafnia_less_silica_eV": -1.558, "slab_gap_eV": 1.674, "highest_filled_state_shares": {"O": 0.91, "Si": 0.0, "Hf": 0.02, "Ce": 0.05, "Dy": 0.01}, "lowest_empty_state_shares": {"O": 0.05, "Si": 0.0, "Hf": 0.0, "Ce": 0.95, "Dy": 0.0}, "threshold_shift_V": -0.144, "largest_force_left_eV_per_angstrom": 0.118, "dopants": {"Ce": {"effective_coordination_number": 4.85, "oxygen_bond_angstrom": 2.231, "share_of_its_oxygens_on_Si": 0.5, "share_of_its_oxygens_on_Hf": 0.42}, "Dy": {"effective_coordination_number": 6.06, "oxygen_bond_angstrom": 2.297, "share_of_its_oxygens_on_Si": 0.31, "share_of_its_oxygens_on_Hf": 0.54}}, "Si_O_Si_bridges": 39, "oxygens_on_one_Si": 19, "O_O_bonds": 0}, "structure_from_the_learned_potentials": {"cell_angstrom": [10.5, 10.5, 29.0], "elements": "O O O O O Si Si Si Si O Si Si O O O O O O O O Si Si O O Si Si O O O O Si O O Si Si O O Si O O Si Si Si Si O Si O O O O O O Si Si O O O Si O O O O O Si O O O O O Si O O Hf O Hf Hf Hf Hf O O O O O O O O O O O Hf O O O O O O O O O O O O O O Hf Hf Hf O O O O O Hf Hf Hf O O O O O Hf Hf Hf Hf Hf Hf O Hf O Hf Hf O O O O O Hf Hf O O Hf O O O O O Ce O Ce O O O O O O O O Dy O O Ce Ce Ce O Ce Dy O", "tags": "01101001111001001110010101100011110000111111101110000111000000000011100122111121112121122122212112121221121221212121121212212222112211112122211211111111111111111111111", "positions_angstrom": [[1.5, 6.109, 8.421], [0.041, 1.113, 11.575], [8.024, 10.0, 11.329], [9.453, 1.032, 5.094], [6.325, 5.157, 18.555], [4.208, 8.184, 6.099], [9.647, 2.476, 5.889], [5.294, 6.469, 19.171], [2.142, 7.235, 10.806], [5.727, 0.602, 10.834], [6.891, 4.024, 9.222], [3.072, 6.487, 8.288], [7.533, 4.379, 7.79], [10.313, 4.613, 12.477], [8.498, 3.562, 5.475], [2.8, 2.696, 7.413], [1.946, 1.343, 9.584], [0.444, 3.453, 10.185], [4.822, 9.845, 16.594], [9.347, 2.106, 7.452], [7.524, 4.675, 6.204], [0.224, 4.891, 10.93], [7.769, 8.031, 7.533], [4.128, 2.674, 10.169], [6.704, 9.218, 7.562], [0.193, 6.906, 8.834], [5.76, 8.717, 11.911], [3.265, 4.152, 5.329], [8.193, 6.123, 5.819], [9.105, 8.671, 5.293], [1.157, 2.092, 10.782], [7.874, 4.625, 13.116], [9.139, 0.838, 9.564], [7.533, 3.555, 11.933], [9.963, 10.041, 5.605], [0.976, 9.902, 5.086], [5.645, 8.907, 6.378], [2.952, 1.328, 8.278], [5.916, 3.468, 12.184], [2.077, 2.653, 12.009], [4.188, 2.547, 15.443], [6.473, 9.647, 10.785], [8.944, 0.854, 11.165], [3.318, 10.169, 16.157], [9.908, 5.892, 9.861], [2.338, 2.895, 5.856], [8.2, 2.062, 11.976], [3.459, 6.808, 9.846], [4.938, 5.936, 12.614], [3.351, 7.867, 7.452], [0.69, 3.065, 5.724], [9.98, 10.101, 7.228], [4.397, 5.188, 5.967], [5.252, 1.617, 9.696], [6.295, 9.125, 9.211], [5.741, 2.428, 15.017], [5.934, 4.643, 5.764], [2.359, 10.478, 5.701], [3.961, 5.355, 7.535], [3.424, 9.337, 5.279], [2.252, 0.192, 7.333], [2.692, 1.472, 5.106], [4.458, 0.77, 8.541], [8.807, 7.499, 6.426], [10.143, 7.243, 7.289], [4.354, 6.725, 5.352], [0.938, 7.967, 9.91], [5.637, 4.918, 9.692], [7.952, 4.116, 10.46], [9.003, 0.622, 8.009], [7.481, 0.161, 7.579], [2.708, 7.97, 12.096], [3.891, 4.974, 23.485], [5.041, 3.222, 23.91], [0.288, 0.004, 18.31], [5.582, 10.021, 18.475], [2.796, 4.967, 19.823], [8.472, 8.61, 19.819], [10.291, 3.232, 23.914], [9.383, 4.799, 18.199], [1.476, 4.752, 18.178], [10.426, 8.513, 18.824], [2.599, 3.23, 23.861], [9.482, 1.664, 17.978], [5.362, 4.974, 22.096], [4.061, 10.034, 19.907], [9.169, 6.675, 19.874], [5.36, 8.475, 22.094], [10.288, 10.231, 23.909], [0.988, 8.379, 15.817], [7.846, 10.23, 23.86], [7.888, 8.479, 21.902], [5.362, 1.477, 22.091], [9.356, 10.456, 19.876], [2.596, 10.227, 23.857], [6.7, 3.182, 20.216], [4.011, 5.619, 18.273], [2.64, 1.482, 21.902], [3.242, 1.213, 15.578], [2.638, 8.481, 21.897], [7.65, 7.189, 14.88], [5.038, 10.226, 23.906], [5.036, 6.724, 23.909], [4.434, 6.453, 15.092], [0.116, 6.482, 18.333], [1.226, 10.232, 22.384], [2.927, 1.395, 19.77], [7.889, 4.978, 21.904], [10.287, 6.728, 23.91], [7.526, 8.897, 18.015], [7.844, 6.732, 23.86], [6.88, 1.723, 18.024], [6.48, 3.226, 22.384], [8.079, 1.549, 19.718], [1.23, 3.232, 22.386], [1.804, 7.142, 17.168], [6.667, 6.793, 20.218], [7.891, 1.481, 21.903], [2.769, 9.146, 14.985], [7.848, 3.23, 23.861], [5.402, 3.164, 18.505], [3.889, 8.475, 23.482], [9.139, 8.479, 23.488], [8.005, 4.998, 19.768], [6.476, 6.726, 22.385], [9.142, 4.978, 23.488], [2.595, 6.731, 23.853], [3.894, 1.476, 23.485], [1.446, 6.595, 20.132], [0.17, 3.228, 18.712], [6.477, 10.227, 22.384], [0.11, 8.481, 22.098], [5.025, 8.003, 18.566], [3.971, 3.281, 19.902], [1.458, 3.262, 20.311], [4.127, 6.537, 20.402], [9.143, 1.481, 23.489], [8.242, 8.714, 16.114], [0.112, 1.485, 22.098], [2.64, 4.976, 21.9], [1.225, 6.73, 22.381], [1.531, 1.693, 18.31], [1.531, 10.31, 20.136], [0.11, 4.98, 22.096], [9.222, 3.207, 20.126], [9.869, 2.407, 14.841], [6.078, 4.846, 14.452], [4.263, 3.475, 16.813], [4.454, 7.9, 13.412], [1.68, 5.685, 11.166], [6.823, 10.262, 20.171], [7.602, 4.317, 15.689], [0.867, 4.876, 15.215], [9.724, 7.135, 16.615], [0.159, 7.551, 14.242], [6.492, 2.445, 9.082], [10.131, 9.742, 16.428], [2.908, 5.306, 16.296], [7.641, 10.38, 15.423], [2.191, 9.831, 17.344], [4.203, 4.486, 11.216], [0.98, 3.064, 13.913], [2.823, 8.363, 19.557], [3.332, 3.61, 14.533], [9.426, 5.845, 14.61], [7.91, 1.941, 15.88], [4.464, 1.325, 18.428]]}, "structure_after_r2SCAN": {"cell_angstrom": [10.5, 10.5, 29.0], "elements": "O O O O O Si Si Si Si O Si Si O O O O O O O O Si Si O O Si Si O O O O Si O O Si Si O O Si O O Si Si Si Si O Si O O O O O O Si Si O O O Si O O O O O Si O O O O O Si O O Hf O Hf Hf Hf Hf O O O O O O O O O O O Hf O O O O O O O O O O O O O O Hf Hf Hf O O O O O Hf Hf Hf O O O O O Hf Hf Hf Hf Hf Hf O Hf O Hf Hf O O O O O Hf Hf O O Hf O O O O O Ce O Ce O O O O O O O O Dy O O Ce Ce Ce O Ce Dy O", "tags": "01101001111001001110010101100011110000111111101110000111000000000011100122111121112121122122212112121221121221212121121212212222112211112122211211111111111111111111111", "positions_angstrom": [[1.5, 6.109, 8.421], [0.008, 1.174, 11.57], [8.039, 9.981, 11.312], [9.453, 1.032, 5.094], [6.012, 5.182, 18.061], [4.208, 8.184, 6.099], [9.647, 2.476, 5.889], [5.043, 6.526, 18.665], [2.09, 7.211, 10.779], [5.758, 0.618, 10.818], [6.846, 4.023, 9.191], [3.072, 6.487, 8.288], [7.533, 4.379, 7.79], [10.232, 4.485, 12.323], [8.498, 3.562, 5.475], [2.8, 2.696, 7.413], [1.91, 1.273, 9.551], [0.442, 3.435, 10.029], [4.565, 9.91, 16.05], [9.347, 2.106, 7.452], [7.524, 4.675, 6.204], [0.19, 4.846, 10.814], [7.769, 8.031, 7.533], [4.092, 2.654, 10.148], [6.704, 9.218, 7.562], [0.18, 6.9, 8.809], [5.784, 8.705, 11.83], [3.265, 4.152, 5.329], [8.193, 6.123, 5.819], [9.105, 8.671, 5.293], [1.121, 2.089, 10.68], [7.825, 4.64, 12.996], [9.142, 0.847, 9.564], [7.468, 3.535, 11.862], [9.963, 10.041, 5.605], [0.976, 9.902, 5.086], [5.645, 8.907, 6.378], [2.952, 1.328, 8.278], [5.865, 3.465, 12.128], [2.053, 2.664, 11.874], [4.026, 2.637, 15.008], [6.491, 9.662, 10.744], [8.917, 0.857, 11.154], [3.05, 10.298, 15.702], [9.869, 5.869, 9.795], [2.338, 2.895, 5.856], [8.129, 2.04, 11.96], [3.43, 6.788, 9.851], [4.915, 5.986, 12.553], [3.351, 7.867, 7.452], [0.69, 3.065, 5.724], [9.98, 10.101, 7.228], [4.397, 5.188, 5.967], [5.239, 1.625, 9.685], [6.292, 9.128, 9.195], [5.566, 2.335, 14.731], [5.934, 4.643, 5.764], [2.359, 10.478, 5.701], [3.961, 5.355, 7.535], [3.424, 9.337, 5.279], [2.252, 0.192, 7.333], [2.692, 1.472, 5.106], [4.458, 0.77, 8.541], [8.807, 7.499, 6.426], [10.143, 7.243, 7.289], [4.354, 6.725, 5.352], [0.892, 7.956, 9.898], [5.598, 4.905, 9.685], [7.933, 4.076, 10.406], [9.003, 0.622, 8.009], [7.481, 0.161, 7.579], [2.667, 7.949, 12.055], [3.638, 5.0, 22.955], [4.788, 3.249, 23.38], [0.018, 0.028, 17.803], [5.352, 10.108, 17.95], [2.567, 5.003, 19.314], [8.218, 8.623, 19.321], [10.038, 3.259, 23.384], [9.134, 4.867, 17.687], [1.235, 4.805, 17.697], [10.148, 8.544, 18.317], [2.346, 3.257, 23.331], [9.191, 1.676, 17.491], [5.109, 5.0, 21.566], [3.82, 10.114, 19.378], [8.936, 6.694, 19.393], [5.108, 8.502, 21.564], [10.035, 10.258, 23.379], [0.775, 8.44, 15.315], [7.593, 10.256, 23.329], [7.635, 8.506, 21.372], [5.109, 1.504, 21.561], [9.116, 10.47, 19.397], [2.344, 10.254, 23.326], [6.468, 3.193, 19.67], [3.696, 5.789, 17.791], [2.388, 1.509, 21.371], [2.954, 1.375, 15.152], [2.386, 8.508, 21.367], [7.33, 7.031, 14.574], [4.786, 10.253, 23.376], [4.783, 6.751, 23.379], [4.285, 6.591, 14.935], [-0.113, 6.531, 17.858], [0.974, 10.259, 21.853], [2.637, 1.449, 19.232], [7.637, 5.005, 21.374], [10.034, 6.755, 23.38], [7.282, 8.92, 17.514], [7.592, 6.759, 23.33], [6.592, 1.544, 17.567], [6.227, 3.253, 21.854], [7.858, 1.545, 19.236], [0.977, 3.259, 21.856], [1.574, 7.226, 16.679], [6.442, 6.842, 19.681], [7.638, 1.508, 21.373], [2.496, 9.318, 14.505], [7.596, 3.256, 23.331], [5.196, 3.107, 18.001], [3.636, 8.502, 22.952], [8.886, 8.506, 22.957], [7.75, 5.037, 19.236], [6.223, 6.752, 21.855], [8.89, 5.005, 22.958], [2.342, 6.758, 23.322], [3.642, 1.502, 22.955], [1.226, 6.652, 19.611], [-0.096, 3.275, 18.181], [6.225, 10.254, 21.854], [-0.142, 8.508, 21.567], [4.796, 8.075, 18.074], [3.739, 3.316, 19.345], [1.217, 3.28, 19.772], [3.917, 6.577, 19.939], [8.89, 1.508, 22.958], [7.996, 8.642, 15.654], [-0.14, 1.511, 21.568], [2.387, 5.002, 21.369], [0.972, 6.756, 21.851], [1.246, 1.743, 17.769], [1.281, 10.345, 19.6], [-0.142, 5.007, 21.565], [8.974, 3.25, 19.6], [9.715, 2.241, 14.574], [5.982, 4.964, 14.364], [4.075, 3.618, 16.354], [4.438, 7.998, 13.32], [1.618, 5.658, 11.135], [6.572, 10.273, 19.669], [7.418, 4.154, 15.517], [0.693, 4.718, 14.926], [9.535, 7.159, 16.109], [0.048, 7.481, 13.768], [6.462, 2.445, 9.043], [9.879, 9.754, 15.926], [2.674, 5.381, 15.86], [7.375, 10.258, 14.893], [1.949, 9.912, 16.881], [4.128, 4.477, 11.205], [0.885, 2.868, 13.723], [2.63, 8.396, 19.051], [3.304, 3.742, 14.042], [9.364, 5.753, 14.221], [7.698, 1.814, 15.463], [4.141, 1.367, 17.842]]}, "notes_on_the_results": {"known_limit": "Where our DFT code holds a lanthanide's 4f shell in the core, it uses pslibrary's PAW files with an added f projector. That projector was set by agreement with VASP, so a repeat in VASP isn't wholly independent. "}, "run_times": ["melt and quench of 2 cells with the learned potential PET-MAD, 64 runs (167 atoms): 2,269 to 6,037 s each on 4 vCPUs (AMD EPYC, Intel Xeon).", "r²SCAN relaxation in our DFT code, 127 runs (167 atoms): 453 to 4,989 s each on 16 vCPUs (AMD EPYC, Intel Xeon).", "HSE06 single point in our DFT code, 4 runs (167 atoms): 740 to 1,771 s each on 16 vCPUs (Intel Xeon).", "r²SCAN relaxation in our DFT code, with no result as it passed its time limit: 21,604 s on 16 vCPUs (Intel Xeon)."]}